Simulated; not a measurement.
{"formula": "LaAsO3", "space_group": "P2_1/c", "property": "phonon spectrum", "method": {"name": "harmonic phonons by finite displacements in r²SCAN", "program": "The DFT code for the forces and phonopy 4.13 for the interpolation, with our own scripts for the force constants and sums", "known_error": "In our tests of r²SCAN on insulators without moments, the highest optical frequency at Γ, without any longitudinal shift, was typically 1.3% from the measured one (91 crystals) and the entropy at 298 K 1.2% (62), with nine in ten within about 6 and 4%, but one soft polar mode was 30% too low."}, "notes": ["The force constants are from frozen waves at 8 distinct wavevectors, on a superlattice that is at least 12 Å across.", "The LO–TO splitting is from Born charges and ε∞ found by perturbation theory with r²SCAN.", "The optical frequencies at Γ are without the shift of the longitudinal modes.", "The sums over the modes are given whether or not the crystal survives to each temperature, and leave out anharmonicity and thermal expansion.", "An instability between the calculated wavevectors could be missed, as could a weak one to a uniform strain.", "The Debye temperature is that of a Debye spectrum with the same mean frequency, and can lie far from the usual one, which rests on the sound waves.", "The dispersion's lines are in the reciprocal axes of the conventional cell, and run from Γ up to the wave that doubles the primitive cell. A point with * is interpolated, which is least sure for the lowest branches, and can make a real mode imaginary. At ζ = 0 the longitudinal modes have their shift for that direction.", "Wavevectors q are in the reciprocal axes of the conventional cell.", "The remaining notes are on the crystal's structure and ground state.", "The gap in r²SCAN is typically 20 to 30% too narrow, by our tests."], "values": {"has_imaginary_modes": false, "highest_frequency_cm-1": 801, "optical_frequencies_at_gamma_cm-1": [75, 82, 89, 95, 101, 106, 114, 116, 127, 132, 132, 135, 140, 155, 165, 174, 177, 180, 180, 199, 199, 199, 209, 213, 214, 218, 224, 228, 234, 236, 261, 266, 266, 337, 337, 350, 361, 386, 404, 408, 424, 442, 444, 447, 451, 568, 575, 601, 627, 632, 647, 670, 684, 743, 753, 754, 758], "highest_longitudinal_frequency_at_gamma_cm-1": 801, "frequencies_at_zone_boundary_cm-1": {"q = (0, 1/2, 0)": [47, 47, 65, 65, 87, 87, 105, 105, 116, 116, 125, 125, 132, 132, 147, 147, 162, 162, 165, 165, 180, 180, 197, 197, 200, 200, 212, 212, 224, 224, 236, 236, 251, 251, 277, 277, 344, 344, 363, 363, 397, 397, 412, 412, 435, 435, 463, 463, 586, 586, 640, 640, 661, 661, 667, 667, 741, 741, 782, 782], "q = (1/2, 0, 1/2)": [48, 48, 66, 66, 93, 93, 97, 97, 111, 111, 121, 121, 129, 129, 152, 152, 166, 166, 176, 176, 180, 180, 199, 199, 211, 211, 213, 213, 226, 226, 231, 231, 248, 248, 262, 262, 343, 343, 356, 356, 401, 401, 427, 427, 434, 434, 459, 459, 575, 575, 612, 612, 662, 662, 684, 684, 745, 745, 766, 766], "q = (0, 0, 1/2)": [54, 54, 61, 61, 101, 101, 110, 110, 112, 112, 121, 121, 124, 124, 141, 141, 161, 161, 179, 179, 185, 185, 200, 200, 212, 212, 218, 218, 226, 226, 233, 233, 255, 255, 281, 281, 340, 340, 358, 358, 390, 390, 417, 417, 438, 438, 466, 466, 577, 577, 614, 614, 639, 639, 723, 723, 745, 745, 765, 765], "q = (0, 1/2, 1/2)": [61, 61, 88, 88, 96, 96, 108, 108, 118, 118, 129, 129, 141, 141, 144, 144, 157, 157, 169, 169, 177, 177, 194, 194, 206, 206, 221, 221, 232, 232, 234, 234, 254, 254, 282, 282, 347, 347, 351, 351, 405, 405, 407, 407, 425, 425, 471, 471, 586, 586, 620, 620, 647, 647, 692, 692, 740, 740, 782, 782], "q = (1/2, 1/2, 1/2)": [61, 61, 83, 83, 93, 93, 96, 96, 119, 119, 121, 121, 135, 135, 147, 147, 163, 163, 165, 165, 182, 182, 190, 190, 207, 207, 213, 213, 217, 217, 240, 240, 247, 247, 277, 277, 346, 346, 356, 356, 406, 406, 416, 416, 430, 430, 460, 460, 586, 586, 618, 618, 657, 657, 685, 685, 744, 744, 771, 771], "q = (1/2, 0, 0)": [63, 72, 76, 78, 93, 97, 103, 110, 111, 117, 125, 135, 137, 140, 141, 145, 157, 172, 172, 173, 179, 184, 197, 199, 203, 203, 206, 218, 224, 225, 240, 245, 250, 273, 282, 303, 341, 344, 344, 356, 380, 386, 404, 422, 429, 451, 467, 471, 570, 604, 615, 618, 624, 640, 656, 726, 743, 752, 761, 776], "q = (1/2, 1/2, 0)": [78, 78, 86, 86, 103, 103, 111, 111, 118, 118, 131, 131, 133, 133, 145, 145, 159, 159, 170, 170, 178, 178, 187, 187, 203, 203, 220, 220, 224, 224, 250, 250, 256, 256, 292, 292, 343, 343, 351, 351, 385, 385, 418, 418, 427, 427, 467, 467, 578, 578, 626, 626, 642, 642, 692, 692, 743, 743, 773, 773]}, "dispersion_cm-1": {"(ζ, 0, 0)": {"ζ = 0": [0, 0, 0, 75, 82, 89, 95, 101, 106, 114, 118, 127, 132, 135, 140, 148, 155, 166, 174, 177, 180, 180, 199, 199, 209, 209, 213, 218, 220, 228, 234, 237, 245, 266, 266, 280, 337, 337, 350, 365, 386, 408, 424, 425, 444, 447, 451, 470, 568, 601, 617, 632, 632, 647, 670, 684, 743, 754, 758, 775], "ζ = 1/4*": [36, 45, 58, 79, 92, 99, 104, 108, 115, 116, 117, 125, 132, 135, 143, 144, 153, 169, 170, 178, 181, 183, 199, 199, 204, 210, 211, 218, 220, 226, 236, 238, 245, 265, 276, 294, 337, 339, 347, 364, 382, 400, 404, 423, 439, 451, 460, 470, 569, 602, 616, 626, 627, 650, 653, 710, 742, 752, 761, 776], "ζ = 1/2": [63, 72, 76, 78, 93, 97, 103, 110, 111, 117, 125, 135, 137, 140, 141, 145, 157, 172, 172, 173, 179, 184, 197, 199, 203, 203, 206, 218, 224, 225, 240, 245, 250, 273, 282, 303, 341, 344, 344, 356, 380, 386, 404, 422, 429, 451, 467, 471, 570, 604, 615, 618, 624, 640, 656, 726, 743, 752, 761, 776]}, "(0, ζ, 0)": {"ζ = 0": [0, 0, 0, 78, 82, 89, 95, 102, 106, 114, 116, 127, 132, 135, 135, 140, 155, 165, 177, 179, 180, 199, 199, 199, 199, 209, 214, 216, 218, 225, 233, 234, 261, 266, 266, 269, 337, 350, 356, 361, 386, 404, 408, 424, 442, 444, 451, 459, 575, 601, 627, 632, 647, 653, 675, 684, 743, 753, 754, 801], "ζ = 1/4*": [24, 35, 64, 72, 84, 89, 96, 104, 105, 107, 117, 128, 134, 137, 141, 148, 158, 162, 172, 178, 178, 187, 197, 197, 204, 204, 211, 214, 221, 229, 231, 235, 254, 257, 274, 274, 339, 348, 359, 362, 389, 404, 410, 414, 439, 439, 459, 461, 577, 597, 630, 645, 647, 654, 673, 678, 742, 745, 767, 795], "ζ = 1/2": [47, 47, 65, 65, 87, 87, 105, 105, 116, 116, 125, 125, 132, 132, 147, 147, 162, 162, 165, 165, 180, 180, 197, 197, 200, 200, 212, 212, 224, 224, 236, 236, 251, 251, 277, 277, 344, 344, 363, 363, 397, 397, 412, 412, 435, 435, 463, 463, 586, 586, 640, 640, 661, 661, 667, 667, 741, 741, 782, 782]}, "(0, 0, ζ)": {"ζ = 0": [0, 0, 0, 75, 82, 89, 95, 101, 106, 114, 117, 127, 132, 132, 135, 140, 155, 173, 174, 177, 180, 180, 199, 199, 209, 212, 213, 218, 222, 228, 232, 234, 237, 266, 266, 292, 337, 337, 350, 386, 393, 404, 408, 424, 444, 447, 451, 453, 568, 586, 601, 632, 647, 670, 684, 722, 743, 754, 758, 771], "ζ = 1/4*": [28, 31, 63, 74, 86, 96, 103, 110, 110, 111, 114, 122, 123, 124, 142, 145, 152, 175, 177, 177, 180, 183, 200, 202, 210, 215, 215, 221, 221, 223, 232, 237, 238, 266, 276, 284, 338, 339, 347, 380, 388, 399, 407, 429, 437, 440, 461, 461, 571, 584, 605, 626, 641, 650, 706, 725, 742, 751, 761, 769], "ζ = 1/2": [54, 54, 61, 61, 101, 101, 110, 110, 112, 112, 121, 121, 124, 124, 141, 141, 161, 161, 179, 179, 185, 185, 200, 200, 212, 212, 218, 218, 226, 226, 233, 233, 255, 255, 281, 281, 340, 340, 358, 358, 390, 390, 417, 417, 438, 438, 466, 466, 577, 577, 614, 614, 639, 639, 723, 723, 745, 745, 765, 765]}}, "density_of_states": {"bin_width_cm-1": 40, "percent_of_modes": [0, 5, 12, 11, 11, 12, 6, 2, 6, 3, 7, 4, 0, 0, 3, 4, 4, 2, 4, 3]}, "mean_frequency_cm-1": 315, "mean_frequency_by_element_cm-1": {"La": 131, "As": 256, "O": 395}, "debye_temperature_of_the_mean_frequency_K": 604, "widest_gap_cm-1": 95, "branch_groups": [{"branches": 36, "range_cm-1": [0, 303], "kinetic_energy_percent": {"O": 42, "La": 33, "As": 25}}, {"branches": 12, "range_cm-1": [337, 473], "kinetic_energy_percent": {"O": 88, "As": 11}}, {"branches": 12, "range_cm-1": [568, 801], "kinetic_energy_percent": {"O": 86, "As": 14}}], "zero_point_energy_meV_per_atom": 58.5, "vibrational_free_energy_meV_per_atom": {"50 K": 58, "100 K": 56, "200 K": 44, "298 K": 24, "600 K": -76, "1000 K": -264}, "vibrational_entropy_J_per_K_mol_atoms": {"50 K": 1.9, "100 K": 6.7, "200 K": 16.1, "298 K": 23.4, "600 K": 38.8, "1000 K": 51.0}, "isochoric_heat_capacity_J_per_K_mol_atoms": {"50 K": 4.2, "100 K": 10.1, "200 K": 16.7, "298 K": 20.0, "600 K": 23.4, "1000 K": 24.3}, "isochoric_specific_heat_at_298_K_J_per_g_K": 0.382, "mean_on_site_force_constant_N_per_m": {"La": 174, "As": 449, "O": 187}, "rms_displacement_along_one_axis_at_298_K_Å": {"La": 0.077, "As": 0.074, "O": 0.1}, "rms_displacement_along_one_axis_at_0_K_Å": {"La": 0.034, "As": 0.037, "O": 0.062}, "rms_displacement_by_axis_at_298_K_Å": {"La": {"a": 0.085, "b": 0.069, "c": 0.078}, "As": {"a": 0.078, "b": 0.072, "c": 0.076}, "O": {"a": 0.11, "b": 0.096, "c": 0.099}}}, "structure": {"cell": {"a": 6.48, "b": 7.035, "c": 8.512, "beta": 128.62}, "sites": [["La", "4e", 0.1473, 0.1443, 0.3708], ["As", "4e", 0.3687, 0.6701, 0.6146], ["O", "4e", 0.086, 0.6762, 0.9774], ["O", "4e", 0.2104, 0.0192, 0.9439], ["O", "4e", 0.3728, 0.6039, 0.816]], "relaxed_in": "r²SCAN", "starting_structure": "a calculated one from the Alexandria database"}, "ground_state": {"method": "r²SCAN", "program": "dft", "energy_above_hull_meV_per_atom": 0, "magnetic_order": "none"}, "notes_on_the_results": {"notes": ["The zone's boundary is listed only where a wave doubles the cell. The softest mode there has 60% of its kinetic energy on La, 21% on As and 19% on O. O moves furthest."]}, "run_times": {"this_property": ["r²SCAN single point, 33 runs (20 atoms, 32 k-points): 14 to 32 s each on 4 vCPUs (Intel Xeon), summing to 14 min.", "r²SCAN single point, 105 runs (40 atoms, 16 k-points): 9 to 33 s each on 16 vCPUs, summing to 30 min.", "r²SCAN DFPT permittivity and Born charges with their ground state (20 atoms, 36 k-points, further k-points of its own for the field's response): 47 s on 16 vCPUs (Intel Xeon).", "phonopy, phonon spectrum and thermal properties from given force constants (20 atoms): 4 s on 4 vCPUs (AMD EPYC).", "phonopy, phonon density of states from given force constants (20 atoms): 2 s on 4 vCPUs (AMD EPYC).", "phonopy, phonon dispersion from given force constants (20 atoms): 1 s on 4 vCPUs (AMD EPYC).", "Together these used 9.1 vCPU-hours."]}}